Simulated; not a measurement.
{"series": "on several surfaces: first SnMe₄ binds at X–H and loses Me as CH₄; and in this step H₂O replaces the grafted group's Me with OH, releasing CH₄", "what_changes": "the surface", "about": "These values are gathered from the members' own records, and the series may have further members that aren't given here. A pair of members is compared in the methods that have both. The methods disagree on it if two put it in opposite orders, each by more than any stated margin, and it's otherwise too close to tell if one is within that margin. Signs are counted likewise. A percentage is null where the mean size is within the margin. Agreement between methods doesn't show that they're right.", "quantities": [{"quantity": "the barrier from the lowest earlier minimum on the surface to the saddle, in eV", "methods_and_checks": ["Plane-wave PAW DFT on slabs in the DFT code, with no zero-point terms. A learned potential proposed the structures, r²SCAN+rVV10 converged them, and any other method is a single point on those. This sort of step missed our check against measurements. Against 4 measured apparent activation energies, of silanes with silica's OH and of water with Al–CH₃, with zero-point terms added, r²SCAN+rVV10 was off by 0.27 eV on average (31% of their mean size), and too low in 2. On the same structures the error was 0.26 eV (30%) in HSE06-D3(BJ), 0.28 eV (33%) in rev-vdW-DF2, 0.48 eV (56%) in RPBE. Of 5 differences over 0.3 eV between those cases, r²SCAN+rVV10 had the right sign in 3, and was off by 0.45 eV (55%) on average. One reference was measured in supercritical CO₂, and one is our slope through two measured rates. No barrier of a metal precursor, or on a nitride, was checked. As a rough test of energies, one molecule's ligand exchanges in r²SCAN+rVV10 released this share of a whole cycle's measured heat, which includes the film's condensation: 72% for Al₂O₃. RPBE has no dispersion term, so can put a state that dispersion binds, as it does a large adsorbed molecule, far too high. The methods' agreement is therefore also counted without it."], "members": [{"member": "amorphous InGaZnO₄ with 6.9 OH per nm²", "note": "Its own record lists a doubt. It lies at whichever site of one amorphous patch its own search chose, so a difference from another member can be that of their sites.", "r²SCAN+rVV10": 1.64, "HSE06-D3(BJ)": 1.61, "rev-vdW-DF2": 1.39, "RPBE": 0.83, "ωB97M-V": 1.84}, {"member": "hydroxylated bixbyite In₂O₃(111), with 3.4 bridging OH per nm²", "note": "Its own record lists a doubt. It counts from the gas bound at another site.", "r²SCAN+rVV10": 1.49, "HSE06-D3(BJ)": 1.59, "rev-vdW-DF2": 1.61, "RPBE": 1.99, "ωB97M-V": 1.65}, {"member": "hydroxylated rutile SnO₂(110), with 4.7 terminal OH and 4.7 bridging OH per nm²", "note": "Its own record lists a doubt.", "r²SCAN+rVV10": 1.44, "HSE06-D3(BJ)": 1.63, "rev-vdW-DF2": 1.52, "RPBE": 1.62, "ωB97M-V": 1.75}, {"member": "hydroxylated wurtzite ZnO(0001), with 5.6 bridging OH per nm²", "note": "Only a later part of the step has a saddle."}, {"member": "hydroxylated β-Ga₂O₃(010), with 5.8 terminal OH and 5.8 bridging OH per nm²", "r²SCAN+rVV10": 1.37, "HSE06-D3(BJ)": 1.48, "rev-vdW-DF2": 1.36, "RPBE": 1.34, "ωB97M-V": 1.53}], "agreement": {"margin": 0.03, "all methods but RPBE": {"on_each_member's_sign": {"agree": 4, "disagree": 0}, "on_each_pair's_order": {"agree": 2, "disagree": 3, "too_close_to_tell": 1}}, "all methods": {"on_each_member's_sign": {"agree": 4, "disagree": 0}, "on_each_pair's_order": {"agree": 2, "disagree": 4}}, "HSE06-D3(BJ) against r²SCAN+rVV10": {"on_each_member's_sign": {"agree": 4, "disagree": 0}, "on_each_pair's_order": {"agree": 3, "disagree": 1, "too_close_to_tell": 2}, "mean_difference": 0.0925, "mean_absolute_difference_as_percent_of_the_mean_size": 7.2, "mean_absolute_difference_in_changes_between_members_as_percent_of_their_mean_size": 77.9}, "rev-vdW-DF2 against r²SCAN+rVV10": {"on_each_member's_sign": {"agree": 4, "disagree": 0}, "on_each_pair's_order": {"agree": 3, "disagree": 2, "too_close_to_tell": 1}, "mean_difference": -0.015, "mean_absolute_difference_as_percent_of_the_mean_size": 7.7, "mean_absolute_difference_in_changes_between_members_as_percent_of_their_mean_size": 139.5}, "ωB97M-V against r²SCAN+rVV10": {"on_each_member's_sign": {"agree": 4, "disagree": 0}, "on_each_pair's_order": {"agree": 5, "disagree": 1}, "mean_difference": 0.208, "mean_absolute_difference_as_percent_of_the_mean_size": 14.0, "mean_absolute_difference_in_changes_between_members_as_percent_of_their_mean_size": 57.0}, "RPBE against r²SCAN+rVV10": {"on_each_member's_sign": {"agree": 4, "disagree": 0}, "on_each_pair's_order": {"agree": 3, "disagree": 3}, "mean_difference": -0.04, "mean_absolute_difference_as_percent_of_the_mean_size": 25.6, "mean_absolute_difference_in_changes_between_members_as_percent_of_their_mean_size": 481.4}}}, {"quantity": "the largest rise on the whole way from the reactants to the products, any desorption included, in eV", "methods_and_checks": ["Plane-wave PAW DFT on slabs in the DFT code, with no zero-point terms. A learned potential proposed the structures, r²SCAN+rVV10 converged them, and any other method is a single point on those. This sort of step missed our check against measurements. Against 4 measured apparent activation energies, of silanes with silica's OH and of water with Al–CH₃, with zero-point terms added, r²SCAN+rVV10 was off by 0.27 eV on average (31% of their mean size), and too low in 2. On the same structures the error was 0.26 eV (30%) in HSE06-D3(BJ), 0.28 eV (33%) in rev-vdW-DF2, 0.48 eV (56%) in RPBE. Of 5 differences over 0.3 eV between those cases, r²SCAN+rVV10 had the right sign in 3, and was off by 0.45 eV (55%) on average. One reference was measured in supercritical CO₂, and one is our slope through two measured rates. No barrier of a metal precursor, or on a nitride, was checked. As a rough test of energies, one molecule's ligand exchanges in r²SCAN+rVV10 released this share of a whole cycle's measured heat, which includes the film's condensation: 72% for Al₂O₃. RPBE has no dispersion term, so can put a state that dispersion binds, as it does a large adsorbed molecule, far too high. The methods' agreement is therefore also counted without it."], "members": [{"member": "amorphous InGaZnO₄ with 6.9 OH per nm²", "note": "Its own record lists a doubt. It lies at whichever site of one amorphous patch its own search chose, so a difference from another member can be that of their sites.", "r²SCAN+rVV10": 1.64, "HSE06-D3(BJ)": 1.61, "rev-vdW-DF2": 1.39, "RPBE": 0.96, "ωB97M-V": 1.84}, {"member": "hydroxylated bixbyite In₂O₃(111), with 3.4 bridging OH per nm²", "note": "Its own record lists a doubt. It counts from the gas bound at another site.", "r²SCAN+rVV10": 1.49, "HSE06-D3(BJ)": 1.59, "rev-vdW-DF2": 1.61, "RPBE": 1.99, "ωB97M-V": 1.65}, {"member": "hydroxylated rutile SnO₂(110), with 4.7 terminal OH and 4.7 bridging OH per nm²", "note": "Its own record lists a doubt.", "r²SCAN+rVV10": 1.44, "HSE06-D3(BJ)": 1.63, "rev-vdW-DF2": 1.52, "RPBE": 1.62, "ωB97M-V": 1.75}, {"member": "hydroxylated wurtzite ZnO(0001), with 5.6 bridging OH per nm²", "note": "Only a later part of the step has a saddle."}, {"member": "hydroxylated β-Ga₂O₃(010), with 5.8 terminal OH and 5.8 bridging OH per nm²", "r²SCAN+rVV10": 1.37, "HSE06-D3(BJ)": 1.48, "rev-vdW-DF2": 1.36, "RPBE": 1.34, "ωB97M-V": 1.53}], "agreement": {"margin": 0.03, "all methods but RPBE": {"on_each_member's_sign": {"agree": 4, "disagree": 0}, "on_each_pair's_order": {"agree": 2, "disagree": 3, "too_close_to_tell": 1}}, "all methods": {"on_each_member's_sign": {"agree": 4, "disagree": 0}, "on_each_pair's_order": {"agree": 2, "disagree": 4}}, "HSE06-D3(BJ) against r²SCAN+rVV10": {"on_each_member's_sign": {"agree": 4, "disagree": 0}, "on_each_pair's_order": {"agree": 3, "disagree": 1, "too_close_to_tell": 2}, "mean_difference": 0.0925, "mean_absolute_difference_as_percent_of_the_mean_size": 7.2, "mean_absolute_difference_in_changes_between_members_as_percent_of_their_mean_size": 77.9}, "rev-vdW-DF2 against r²SCAN+rVV10": {"on_each_member's_sign": {"agree": 4, "disagree": 0}, "on_each_pair's_order": {"agree": 3, "disagree": 2, "too_close_to_tell": 1}, "mean_difference": -0.015, "mean_absolute_difference_as_percent_of_the_mean_size": 7.7, "mean_absolute_difference_in_changes_between_members_as_percent_of_their_mean_size": 139.5}, "ωB97M-V against r²SCAN+rVV10": {"on_each_member's_sign": {"agree": 4, "disagree": 0}, "on_each_pair's_order": {"agree": 5, "disagree": 1}, "mean_difference": 0.208, "mean_absolute_difference_as_percent_of_the_mean_size": 14.0, "mean_absolute_difference_in_changes_between_members_as_percent_of_their_mean_size": 57.0}, "RPBE against r²SCAN+rVV10": {"on_each_member's_sign": {"agree": 4, "disagree": 0}, "on_each_pair's_order": {"agree": 3, "disagree": 3}, "mean_difference": -0.0075, "mean_absolute_difference_as_percent_of_the_mean_size": 23.4, "mean_absolute_difference_in_changes_between_members_as_percent_of_their_mean_size": 436.0}}}, {"quantity": "the saddle's energy from the gas, in eV", "methods_and_checks": ["Plane-wave PAW DFT on slabs in the DFT code, with no zero-point terms. A learned potential proposed the structures, r²SCAN+rVV10 converged them, and any other method is a single point on those. This sort of step missed our check against measurements. Against 4 measured apparent activation energies, of silanes with silica's OH and of water with Al–CH₃, with zero-point terms added, r²SCAN+rVV10 was off by 0.27 eV on average (31% of their mean size), and too low in 2. On the same structures the error was 0.26 eV (30%) in HSE06-D3(BJ), 0.28 eV (33%) in rev-vdW-DF2, 0.48 eV (56%) in RPBE. Of 5 differences over 0.3 eV between those cases, r²SCAN+rVV10 had the right sign in 3, and was off by 0.45 eV (55%) on average. One reference was measured in supercritical CO₂, and one is our slope through two measured rates. No barrier of a metal precursor, or on a nitride, was checked. As a rough test of energies, one molecule's ligand exchanges in r²SCAN+rVV10 released this share of a whole cycle's measured heat, which includes the film's condensation: 72% for Al₂O₃. RPBE has no dispersion term, so can put a state that dispersion binds, as it does a large adsorbed molecule, far too high. The methods' agreement is therefore also counted without it."], "members": [{"member": "amorphous InGaZnO₄ with 6.9 OH per nm²", "note": "Its own record lists a doubt. It lies at whichever site of one amorphous patch its own search chose, so a difference from another member can be that of their sites.", "r²SCAN+rVV10": 0.78, "HSE06-D3(BJ)": 0.92, "rev-vdW-DF2": 0.74, "RPBE": 0.96, "ωB97M-V": 1.05}, {"member": "hydroxylated bixbyite In₂O₃(111), with 3.4 bridging OH per nm²", "note": "Its own record lists a doubt.", "r²SCAN+rVV10": 0.4, "HSE06-D3(BJ)": 0.59, "rev-vdW-DF2": 0.71, "RPBE": 1.56, "ωB97M-V": 0.64}, {"member": "hydroxylated rutile SnO₂(110), with 4.7 terminal OH and 4.7 bridging OH per nm²", "note": "Its own record lists a doubt.", "r²SCAN+rVV10": 0.7, "HSE06-D3(BJ)": 0.92, "rev-vdW-DF2": 0.82, "RPBE": 1.34, "ωB97M-V": 1.08}, {"member": "hydroxylated wurtzite ZnO(0001), with 5.6 bridging OH per nm²", "note": "Only a later part of the step has a saddle."}, {"member": "hydroxylated β-Ga₂O₃(010), with 5.8 terminal OH and 5.8 bridging OH per nm²", "r²SCAN+rVV10": 0.35, "HSE06-D3(BJ)": 0.63, "rev-vdW-DF2": 0.53, "RPBE": 1.19, "ωB97M-V": 0.62}], "agreement": {"margin": 0.03, "all methods but RPBE": {"on_each_member's_sign": {"agree": 4, "disagree": 0}, "on_each_pair's_order": {"agree": 3, "disagree": 2, "too_close_to_tell": 1}}, "all methods": {"on_each_member's_sign": {"agree": 4, "disagree": 0}, "on_each_pair's_order": {"agree": 1, "disagree": 5}}, "HSE06-D3(BJ) against r²SCAN+rVV10": {"on_each_member's_sign": {"agree": 4, "disagree": 0}, "on_each_pair's_order": {"agree": 4, "disagree": 1, "too_close_to_tell": 1}, "mean_difference": 0.208, "mean_absolute_difference_as_percent_of_the_mean_size": 37.2, "mean_absolute_difference_in_changes_between_members_as_percent_of_their_mean_size": 28.3}, "rev-vdW-DF2 against r²SCAN+rVV10": {"on_each_member's_sign": {"agree": 4, "disagree": 0}, "on_each_pair's_order": {"agree": 4, "disagree": 1, "too_close_to_tell": 1}, "mean_difference": 0.142, "mean_absolute_difference_as_percent_of_the_mean_size": 29.1, "mean_absolute_difference_in_changes_between_members_as_percent_of_their_mean_size": 69.8}, "ωB97M-V against r²SCAN+rVV10": {"on_each_member's_sign": {"agree": 4, "disagree": 0}, "on_each_pair's_order": {"agree": 4, "disagree": 0, "too_close_to_tell": 2}, "mean_difference": 0.29, "mean_absolute_difference_as_percent_of_the_mean_size": 52.0, "mean_absolute_difference_in_changes_between_members_as_percent_of_their_mean_size": 26.4}, "RPBE against r²SCAN+rVV10": {"on_each_member's_sign": {"agree": 4, "disagree": 0}, "on_each_pair's_order": {"agree": 2, "disagree": 4}, "mean_difference": 0.705, "mean_absolute_difference_as_percent_of_the_mean_size": 126.5, "mean_absolute_difference_in_changes_between_members_as_percent_of_their_mean_size": 197.5}}}, {"quantity": "the adsorption energy, in eV", "methods_and_checks": ["Plane-wave PAW DFT on slabs in the DFT code, with no zero-point terms. A learned potential proposed the structures, r²SCAN+rVV10 converged them, and any other method is a single point on those. This sort of step missed our check against measurements. Against 4 measured apparent activation energies, of silanes with silica's OH and of water with Al–CH₃, with zero-point terms added, r²SCAN+rVV10 was off by 0.27 eV on average (31% of their mean size), and too low in 2. On the same structures the error was 0.26 eV (30%) in HSE06-D3(BJ), 0.28 eV (33%) in rev-vdW-DF2, 0.48 eV (56%) in RPBE. Of 5 differences over 0.3 eV between those cases, r²SCAN+rVV10 had the right sign in 3, and was off by 0.45 eV (55%) on average. One reference was measured in supercritical CO₂, and one is our slope through two measured rates. No barrier of a metal precursor, or on a nitride, was checked. As a rough test of energies, one molecule's ligand exchanges in r²SCAN+rVV10 released this share of a whole cycle's measured heat, which includes the film's condensation: 72% for Al₂O₃. RPBE has no dispersion term, so can put a state that dispersion binds, as it does a large adsorbed molecule, far too high. The methods' agreement is therefore also counted without it."], "members": [{"member": "amorphous InGaZnO₄ with 6.9 OH per nm²", "note": "Its own record lists a doubt. It lies at whichever site of one amorphous patch its own search chose, so a difference from another member can be that of their sites.", "r²SCAN+rVV10": -0.86, "HSE06-D3(BJ)": -0.69, "rev-vdW-DF2": -0.65, "RPBE": 0.13, "ωB97M-V": -0.79}, {"member": "hydroxylated bixbyite In₂O₃(111), with 3.4 bridging OH per nm²", "note": "Its own record lists a doubt.", "r²SCAN+rVV10": -1.1, "HSE06-D3(BJ)": -1.0, "rev-vdW-DF2": -0.9, "RPBE": -0.43, "ωB97M-V": -1.01}, {"member": "hydroxylated rutile SnO₂(110), with 4.7 terminal OH and 4.7 bridging OH per nm²", "note": "Its own record lists a doubt.", "r²SCAN+rVV10": -0.74, "HSE06-D3(BJ)": -0.71, "rev-vdW-DF2": -0.7, "RPBE": -0.27, "ωB97M-V": -0.67}, {"member": "hydroxylated wurtzite ZnO(0001), with 5.6 bridging OH per nm²", "note": "Its own record lists a doubt. In its adsorbed state a bond of the surface's own has already changed. Its path starts with one bond already parted, for which no saddle was located.", "r²SCAN+rVV10": -1.21, "HSE06-D3(BJ)": -1.25, "rev-vdW-DF2": -1.2, "RPBE": -0.77, "ωB97M-V": -1.09}, {"member": "hydroxylated β-Ga₂O₃(010), with 5.8 terminal OH and 5.8 bridging OH per nm²", "r²SCAN+rVV10": -1.02, "HSE06-D3(BJ)": -0.85, "rev-vdW-DF2": -0.83, "RPBE": -0.16, "ωB97M-V": -0.92}], "agreement": {"margin": 0.03, "all methods but RPBE": {"on_each_member's_sign": {"agree": 5, "disagree": 0}, "on_each_pair's_order": {"agree": 9, "disagree": 1}}, "all methods": {"on_each_member's_sign": {"agree": 4, "disagree": 1}, "on_each_pair's_order": {"agree": 8, "disagree": 2}}, "HSE06-D3(BJ) against r²SCAN+rVV10": {"on_each_member's_sign": {"agree": 5, "disagree": 0}, "on_each_pair's_order": {"agree": 9, "disagree": 0, "too_close_to_tell": 1}, "mean_difference": 0.086, "mean_absolute_difference_as_percent_of_the_mean_size": 10.3, "mean_absolute_difference_in_changes_between_members_as_percent_of_their_mean_size": 47.5}, "rev-vdW-DF2 against r²SCAN+rVV10": {"on_each_member's_sign": {"agree": 5, "disagree": 0}, "on_each_pair's_order": {"agree": 9, "disagree": 1}, "mean_difference": 0.13, "mean_absolute_difference_as_percent_of_the_mean_size": 13.2, "mean_absolute_difference_in_changes_between_members_as_percent_of_their_mean_size": 47.5}, "ωB97M-V against r²SCAN+rVV10": {"on_each_member's_sign": {"agree": 5, "disagree": 0}, "on_each_pair's_order": {"agree": 10, "disagree": 0}, "mean_difference": 0.09, "mean_absolute_difference_as_percent_of_the_mean_size": 9.1, "mean_absolute_difference_in_changes_between_members_as_percent_of_their_mean_size": 11.0}, "RPBE against r²SCAN+rVV10": {"on_each_member's_sign": {"agree": 4, "disagree": 1}, "on_each_pair's_order": {"agree": 8, "disagree": 2}, "mean_difference": 0.686, "mean_absolute_difference_as_percent_of_the_mean_size": 69.6, "mean_absolute_difference_in_changes_between_members_as_percent_of_their_mean_size": 126.3}}}, {"quantity": "the reaction energy, in eV", "methods_and_checks": ["Plane-wave PAW DFT on slabs in the DFT code, with no zero-point terms. A learned potential proposed the structures, r²SCAN+rVV10 converged them, and any other method is a single point on those. This sort of step missed our check against measurements. Against 4 measured apparent activation energies, of silanes with silica's OH and of water with Al–CH₃, with zero-point terms added, r²SCAN+rVV10 was off by 0.27 eV on average (31% of their mean size), and too low in 2. On the same structures the error was 0.26 eV (30%) in HSE06-D3(BJ), 0.28 eV (33%) in rev-vdW-DF2, 0.48 eV (56%) in RPBE. Of 5 differences over 0.3 eV between those cases, r²SCAN+rVV10 had the right sign in 3, and was off by 0.45 eV (55%) on average. One reference was measured in supercritical CO₂, and one is our slope through two measured rates. No barrier of a metal precursor, or on a nitride, was checked. As a rough test of energies, one molecule's ligand exchanges in r²SCAN+rVV10 released this share of a whole cycle's measured heat, which includes the film's condensation: 72% for Al₂O₃. RPBE has no dispersion term, so can put a state that dispersion binds, as it does a large adsorbed molecule, far too high. The methods' agreement is therefore also counted without it."], "members": [{"member": "amorphous InGaZnO₄ with 6.9 OH per nm²", "note": "Its own record lists a doubt. It lies at whichever site of one amorphous patch its own search chose, so a difference from another member can be that of their sites.", "r²SCAN+rVV10": -0.93, "HSE06-D3(BJ)": -0.8, "rev-vdW-DF2": -0.9, "RPBE": -0.88, "ωB97M-V": -0.82}, {"member": "hydroxylated bixbyite In₂O₃(111), with 3.4 bridging OH per nm²", "note": "Its own record lists a doubt.", "r²SCAN+rVV10": -1.13, "HSE06-D3(BJ)": -0.98, "rev-vdW-DF2": -0.99, "RPBE": -0.93, "ωB97M-V": -0.99}, {"member": "hydroxylated rutile SnO₂(110), with 4.7 terminal OH and 4.7 bridging OH per nm²", "note": "Its own record lists a doubt.", "r²SCAN+rVV10": -1.05, "HSE06-D3(BJ)": -0.86, "rev-vdW-DF2": -0.92, "RPBE": -0.86, "ωB97M-V": -0.88}, {"member": "hydroxylated wurtzite ZnO(0001), with 5.6 bridging OH per nm²", "note": "Its own record lists a doubt.", "r²SCAN+rVV10": -1.25, "HSE06-D3(BJ)": -1.19, "rev-vdW-DF2": -1.24, "RPBE": -1.28, "ωB97M-V": -1.1}, {"member": "hydroxylated β-Ga₂O₃(010), with 5.8 terminal OH and 5.8 bridging OH per nm²", "note": "In RPBE another of its products lies lower.", "r²SCAN+rVV10": -1.15, "HSE06-D3(BJ)": -0.92, "rev-vdW-DF2": -0.96, "RPBE": -0.55, "ωB97M-V": -0.99}], "agreement": {"margin": 0.03, "all methods but RPBE": {"on_each_member's_sign": {"agree": 5, "disagree": 0}, "on_each_pair's_order": {"agree": 8, "disagree": 0, "too_close_to_tell": 2}}, "all methods": {"on_each_member's_sign": {"agree": 5, "disagree": 0}, "on_each_pair's_order": {"agree": 6, "disagree": 2, "too_close_to_tell": 2}}, "HSE06-D3(BJ) against r²SCAN+rVV10": {"on_each_member's_sign": {"agree": 5, "disagree": 0}, "on_each_pair's_order": {"agree": 9, "disagree": 0, "too_close_to_tell": 1}, "mean_difference": 0.152, "mean_absolute_difference_as_percent_of_the_mean_size": 13.8, "mean_absolute_difference_in_changes_between_members_as_percent_of_their_mean_size": 54.1}, "rev-vdW-DF2 against r²SCAN+rVV10": {"on_each_member's_sign": {"agree": 5, "disagree": 0}, "on_each_pair's_order": {"agree": 8, "disagree": 0, "too_close_to_tell": 2}, "mean_difference": 0.1, "mean_absolute_difference_as_percent_of_the_mean_size": 9.1, "mean_absolute_difference_in_changes_between_members_as_percent_of_their_mean_size": 63.5}, "ωB97M-V against r²SCAN+rVV10": {"on_each_member's_sign": {"agree": 5, "disagree": 0}, "on_each_pair's_order": {"agree": 9, "disagree": 0, "too_close_to_tell": 1}, "mean_difference": 0.146, "mean_absolute_difference_as_percent_of_the_mean_size": 13.2, "mean_absolute_difference_in_changes_between_members_as_percent_of_their_mean_size": 18.9}, "RPBE against r²SCAN+rVV10": {"on_each_member's_sign": {"agree": 5, "disagree": 0}, "on_each_pair's_order": {"agree": 6, "disagree": 2, "too_close_to_tell": 2}, "mean_difference": 0.202, "mean_absolute_difference_as_percent_of_the_mean_size": 19.4, "mean_absolute_difference_in_changes_between_members_as_percent_of_their_mean_size": 190.5}}}]}